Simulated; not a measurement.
{"material": "amorphous Sn₅₄Zn₂₉Al₁₇ oxide", "family": "amorphous oxide semiconductors", "design": {"base": "Sn", "second": "Al", "second_percent": 17, "third": "Zn", "third_percent": 29, "fourth": null, "fourth_percent": 0}, "nominal_atomic_percent": {"Al": 6.48, "O": 61.9, "Sn": 20.57, "Zn": 11.05}, "method": "The learned potential PET-MAD-S 1.6 cooled 6 melts of about 99 atoms (starting temperature 3300 to 3700 K) at 73 to 81 K/ps, with its pressure corrected to DFT's, to 45% of their starting temperature, and then to 300 K in a few ps. r²SCAN+rVV10 then relaxed each glass's atoms and volume at 0 K. Springs kept the hot anions from pairing. So fast a quench leaves more disorder than a real glass has, and the composition may really crystallise or unmix. VASP then calculated the cells in r²SCAN+rVV10 at one k-point, without spin. A cell counts as relaxed if no force is over 0.15 eV/Å. A learned potential proposes how the ions follow a strain or a field, and directions in which it slides are pinned. That can leave one cell's modulus a fifth too high. The moduli are Voigt's averages, an upper bound. Neighbours are counted within 1.32 times the cation's usual distance to its three nearest anions, and their means are over the cations. The mean bond length averages each kind of bond's median. The formation energy is from the elements' crystals and molecules, whose runs had their own cutoff and k-meshes, with no correction. The electrons' responses are plain r²SCAN's. ε∞ is from our DFT code, by perturbation theory on a 3×3×3 mesh, with the cells as VASP had relaxed them. The ions' part of κ is VASP's, with Born charges from a finite field at one k-point. The spectrum is VASP's, of independent electrons on a 3×3×3 mesh, with the empty bands raised by HSE06's shift. Tauc's line is fitted where α is 30,000 to 200,000 per cm, and no gap is given where it ends well below the cells' lowest transitions. The index is at 633 nm, from our DFT code's ε∞, with that spectrum's dispersion.", "check_against_measurements": {"summary": "Against measurements on dense films and bulk glasses of oxides and oxynitrides, this method's mean error, and its root-mean-square error in a change, were: density 1% low and 5% (45 cases); Young's modulus 18% low and 21% (29 cases); index 1% high and 3% (34 cases); dielectric constant κ 3% low and 37% (76 cases); Tauc gap 13% low and 23% (31 cases, and 1 with no value). Over amorphous materials of all sorts, they were 1% high and 2% for 50 bond lengths, and 1% high and 13% for 53 coordination numbers. No formation energy or thermal conductivity was compared. Those cases had ε∞ from VASP's finite field at one k-point, so the index and κ with our DFT code's ε∞ haven't been compared with measurements.", "properties": {"density": {"bar": "met", "least_change_taken_as_resolved": "12%"}, "Young's modulus": {"bar": "missed, with an error in a change of 21% (23% among films), against a bar of 11% and 64% for predicting no change", "least_change_taken_as_resolved": "26%"}, "refractive index": {"bar": "missed, with an error in a change of 4.1% among films, against a bar of 3.5% and 19% for predicting no change", "least_change_taken_as_resolved": "7%"}, "dielectric constant κ": {"bar": "missed, with an error in a change of 37% (45% among films), against a bar of 15% and 90% for predicting no change", "least_change_taken_as_resolved": "57%"}, "mean bond length": {"bar": "missed, with an error in a change of 2.7% among films, against a bar of 2% and 22% for predicting no change", "least_change_taken_as_resolved": "4%"}, "mean coordination number": {"bar": "missed, with an error in a change of 13% (15% among films), against a bar of 10% and 69% for predicting no change", "least_change_taken_as_resolved": "17%"}}}, "density_g_per_cm3": {"mean": 5.94, "standard_error": 0.034, "cells": 6}, "youngs_modulus_gpa": {"mean": 126.25, "standard_error": 5.06, "cells": 5}, "refractive_index": {"mean": 2.043, "standard_error": 0.002, "cells": 4}, "static_dielectric_constant": {"mean": 14.583, "standard_error": 0.516, "cells": 4}, "tauc_gap_ev": {"mean": 2.624, "standard_error": 0.034, "cells": 4}, "mean_coordination": {"mean": 5.313, "standard_error": 0.064, "cells": 6}, "mean_bond_length_angstrom": {"mean": 2.018, "standard_error": 0.004, "cells": 6}, "formation_energy_ev_per_atom": {"mean": -1.942, "standard_error": 0.013, "cells": 6}, "reuss_lower_bound_on_youngs_modulus_gpa": 108.977, "neighbours": {"Al": {"O": {"number": 4.816, "median_distance_angstrom": 1.821}}, "O": {"Al": {"number": 0.496, "median_distance_angstrom": 1.821}, "Sn": {"number": 1.943, "median_distance_angstrom": 2.066}, "Zn": {"number": 0.829, "median_distance_angstrom": 2.023}}, "Sn": {"O": {"number": 5.829, "median_distance_angstrom": 2.066}}, "Zn": {"O": {"number": 4.636, "median_distance_angstrom": 2.023}}}, "spectrum": {"note": "Near and below the gap it includes the defect states that so fast a quench leaves.", "photon_energy_ev": [1.6, 2.1, 2.6, 3.1, 3.6, 4.1, 4.6, 5.1, 5.6], "epsilon_2": [0.0, 0.0, 0.034, 0.16, 0.384, 0.664, 0.98, 1.227, 1.426]}, "notes_on_the_results": {"remarks": ["Cell 2 gave no elastic constants. They came out unstable, which this method's noise can cause.", "HSE06's highest filled and lowest empty levels at Γ, which may be a defect's, lie 2.47, 2.44, 2.39, 2.28 eV apart in the cells. It puts the six levels on each side of the gap 1.20 eV further apart, on average, than r²SCAN does.", "Tauc's line is fitted to the cells' mean r²SCAN spectrum of independent electrons, raised by that much, where α is 30,000 to 200,000 cm⁻¹. α first reaches 10,000 cm⁻¹ at 3.05 eV and 100,000 cm⁻¹ at 4.55 eV.", "The cells' own indices are 2.045, 2.048, 2.040, 2.039, and those cells' mean density is 5.887 g/cm³."]}, "run_times": ["r²SCAN response to a field in our DFT code, 4 runs (97 to 102 atoms): 24 to 29 s each on one H100."]}